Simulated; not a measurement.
{"formula": "V3Si", "space_group": "Pm-3n", "property": "barrier to an atom's migration", "of": {"atom": "V", "mechanism": "vacancy", "path": "the easiest that leads in all three directions"}, "method": {"name": "r²SCAN in a supercell, on paths from nudged elastic bands in the learned potential PET-OMat", "program": "The DFT code, with UPET 0.3.1 and ASE 3.30 for the paths", "known_error": ""}, "notes": ["The barrier is the least energy, above the lowest form of one isolated vacancy, at which the hops that were found join into one network in three directions. The energy to make the vacancy, its binding to other defects, and zero-point motion are left out.", "The supercell has 64 atoms and repeats every 9.4 Å, with the crystal's lattice held. The vacancy is neutral, since the crystal is a metal.", "The potential's own figures and the size corrections come from structures that the learned potential PET-OMat relaxed and DFT didn't. The potential was trained on PBE.", "Only hops between V's own sites were tried, though in an alloy a path through another element's may be lower.", "Each energy has its own size correction, for the strain between the defect and its periodic copies, which the potential finds in a cell of 256 atoms.", "Within one search, any second potential only recalculates the energies, with no atom moved, and its figures aren't given here.", "The search follows a limited number of forms and hops, and can miss a lower path.", "Fixed settings of the search for hops, unless a run says otherwise: BFGS relaxes the defect's forms to 0.015 eV/Å or for 150 steps, whichever comes first. Each hop is first relaxed halfway along, in up to 5 of the roomiest ways past the atoms in between. Only hops that may bear on a barrier, and a few more, get a band, by one of those ways. Another way gets one only if its middle lies below that band's top, so a lower way can be missed. A band starts with 5 to 9 images between its ends, and has springs of 1 eV/Å² and the improved tangent. FIRE moves it to 0.3 eV/Å or for 25 steps, and then, with its top image climbing and looser limits for the others, to 0.04 eV/Å or for 80 steps. A band that passes a resting place is split there. A top image that hasn't settled is then moved on its own, by BFGS. A hop is given up if its ends relax to other places, if over 0.12 eV/Å is left on its top image, or if an atom jumps over 2.2 Å between images. In a larger cell BFGS relaxes each form and saddle to 0.01 eV/Å or for 110 steps, with a saddle kept from moving along its unstable mode, or along its band if none is found. It counts as lost there if its fastest atom's distance to one of its 4 nearest neighbours changes by over 0.3 Å. Any band still running 120 minutes into the search is stopped, and so is any relaxation at 180 minutes.", "Fixed settings of the denser bands in PET-OMat: up to 12 hops that still have no saddle, and may decide the easiest path or the barrier that was asked for, get such bands from two starts, and keep the lower. Those have 7 to 35 images between their ends, whatever number the run has set, and springs of 5 eV/Å². FIRE moves them whole for up to 250 steps, and only then do their top images climb, by BFGS. They are given up 220 minutes into the search, and in this potential the search's other two limits on time are 180 minutes longer than usual.", "Fixed settings of DFT's correction of a hop: it takes up to 10 quasi-Newton steps, which start from the potential's force constants and move no atom over 0.2 Å. They end once the next is predicted to change the energy by under 0.02 eV, or 0.06 after the last that is allowed, and that change is added. A saddle whose first forces reach 0.15 eV/Å (rms) is also tested by a step off it, if any step is left."], "caution": "The crystal's structure or ground state is in some doubt; see the notes after the results.", "values": {"barrier_in_all_three_directions_eV": 1.72, "hops_calculated_in_DFT": [{"between": "two V sites", "length_Å": 2.86, "direction": "along ⟨211⟩", "saddle_above_the_lowest_form_eV": 1.72}], "neighbours_of_the_moving_atom": {"at_the_limiting_saddle": "3 V at 2.33 to 2.48 Å and 2 Si at 2.39 Å", "nearest_other_atom_there": "V at 3.02 Å", "nearest_V_there_had_they_not_moved": "2.25 to 2.40 Å", "nearest_V_when_it_is_on_its_lattice_site": "2 at 2.34 Å"}, "size_correction_in_the_barrier_eV": -0.01, "by_the_learned_potential_alone": {"barrier_in_all_three_directions_eV": null, "energies_along_the_limiting_hop_without_size_correction_eV": [0.0, 0.48, 1.37, 1.69, 1.34, 0.46, 0.01], "limiting_hop_bows_by_Å": 0.1}}, "structure": {"cell": {"a": 4.677}, "sites": [["V", "6c", 0.25, 0, 0.5], ["Si", "2a", 0, 0, 0]], "relaxed_in": "r²SCAN", "starting_structure": "a measured one from the Crystallography Open Database"}, "ground_state": {"method": "r²SCAN", "program": "dft", "energy_above_hull_meV_per_atom": 0, "magnetic_order": "ferromagnetic", "kind_of_order_is_decided_in_this_method": false}, "notes_on_the_results": {"notes": ["The supercell's net moment is 5.8 μB with the vacancy at rest, and 0.3 at the saddle, where the moving V has 0.6. Each was started from one pattern of spins, and other states of the spins or orbitals, which weren't searched, could shift the barrier.", "On the potential's vacancy and saddle, r²SCAN found forces of 0.10 eV/Å (rms). Relaxing them in r²SCAN moved atoms by up to 0.06 Å. That took 1 step for the vacancy and 1 step for the saddle.", "Of 2 candidate hops, the potential has a finished band for each. With no correction for the cell's size, it has the limiting hop's top at 1.69 eV. The lowest hop that this calculation left to the potential is one of 2.34 Å along ⟨100⟩, with its top at 0.70 eV.", "The easiest path, which crosses the crystal along ⟨100⟩, or along a like direction in a separate row, takes 0.52 eV without a size correction, by a calculation that rests partly on structures which only the potential relaxed.", "The potential's own barrier has no value, since the top of a hop that may decide the barrier changes from 0.70 to 0.54 eV between supercells of 64 and 256 atoms. Taken as they stand, its energies give 1.69 eV. PET-OMat takes no spins as input, and learned mostly from parallel ones.", "The remaining notes are on the crystal's structure and ground state.", "The magnetic order is undecided, since the lowest states are too close to rank with confidence. DFT often gives a metal weak moments that the real one lacks, so this one's may not be real."]}, "run_times": {"this_property": ["The learned potential PET-OMat, relaxations and nudged elastic bands for a vacancy's hops, then single points of the smaller cell in MACE-MPA-0 (63 atoms, at least 2 paths, minima and saddles relaxed again with 255 atoms): 52 s on 16 vCPUs (Intel Xeon).", "The learned potential PET-OMat, finite-difference Hessian to precondition DFT's steps, 2 runs (63 atoms): 29 to 42 s each on 4 vCPUs.", "r²SCAN single point, 2 runs (63 atoms, 5×5×5 k-mesh, spin-polarised): 5.2 to 5.9 min each on 16 vCPUs (AMD EPYC).", "r²SCAN single point, 2 runs (63 atoms, 5×5×5 k-mesh, spin-polarised): 7.0 to 9.0 min each on 16 vCPUs (AMD EPYC).", "Together these used 7.5 vCPU-hours."]}}